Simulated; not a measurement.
{"formula": "Na3Sc3NpSe8", "space_group": "R-3m", "property": "magnetic ordering temperature, exchange couplings and magnons", "method": {"name": "r²SCAN linear response, with a classical Monte Carlo", "program": "The DFT code and UppASD 6.0.2", "known_error": "Our tests had too few crystals with such spins to give its error."}, "notes": ["These values belong to the calculated collinear order, which may well not be the real one, and another order would have others.", "The spins are turned slightly, with all the electrons free to relax, and the energy is mapped on E = −Σ J e·e over pairs of unit vectors, so a positive J favours parallel spins.", "The response is on a k-mesh of 30 points, with 312 empty bands and a smearing of 0.05 eV.", "The Curie–Weiss temperature is much rougher than an ordering temperature, and can have the wrong sign where couplings compete.", "With the same couplings, quantum spins S would have mean-field and Curie–Weiss temperatures (S + 1)/S times as large as these classical ones.", "The remaining notes are on the crystal's structure and ground state.", "A partly filled 5f shell has several states in r²SCAN, and a calculation can end in one that is up to 0.1 eV per atom above the lowest, with another gap and another ranking of the magnetic orders.", "The ground state's moments on neptunium are the spins alone, without the orbital moments that spin–orbit coupling brings. The real moments on neptunium, and their order, may be quite different, or they may vanish.", "r²SCAN puts the filled 5f levels of neptunium too high and the empty ones too low, so the real gap may be much wider than r²SCAN's.", "With spin–orbit coupling a gap in r²SCAN+rVV10 is usually too narrow, so it needn't be nearer the real one than the gap without.", "r²SCAN+rVV10 can choose the wrong magnetic order, or give one to a crystal that really has none."], "caution": "Some of these results are doubtful; see the notes after them.", "structure": {"cell": {"a": 7.886, "c": 20.506}, "sites": [["Na", "9d", 0.5, 0, 0.5], ["Sc", "9e", 0.5, 0, 0], ["Np", "3a", 0, 0, 0], ["Se", "6c", 0, 0, 0.2596], ["Se", "18h", 0.1608, 0.8392, 0.5916]], "relaxed_in": "r²SCAN+rVV10", "starting_structure": "a calculated one from the Alexandria database"}, "values": {"neel_temperature_K": null}, "ground_state": {"method": "r²SCAN+rVV10", "program": "dft", "energy_above_hull_meV_per_atom": 26, "magnetic_order": "antiferromagnetic"}, "notes_on_the_results": {"notes": ["Because of the f moments of Np, none of the figures below is given as a value.", "In this calculation it is an insulator. Its spins are Np 3.01 μB, with what they induce around them. Spin–orbit coupling is left out, and the functional describes the f moments of Np badly, so what follows may be far from the truth.", "The chief couplings in meV, each with the first atom's number of such neighbours and how their spins lie: Np–Np −0.60 (6 at 7.89 Å, 67% opposed), −0.10 (6 at 8.21 Å, 33% opposed).", "All of one atom's couplings add up to: Np +1.01 meV. In such a sum each counts as positive where it favours this order. The model fades them out between 7 and 14 Å, and each sum is of the faded ones, though the chief couplings are given whole. Pairs that the crystal's symmetry relates have different couplings in this order, which no Heisenberg model on a rigid lattice would give. The couplings are therefore averaged, and then add up to: Np +0.96 meV. In the model, parallel spins lie 2.5 meV per spin above this order, with the structure held.", "Cooled in UppASD, the model ends in a spiral or canted state, 0.39 meV per spin below this order. That gain is 44.5% of the cooled state's energy. In that state the Np–Np pairs at 7.89 Å that are parallel in this order have a mean cosine of −0.50, and the Np–Np pairs at 7.89 Å that are opposed in this order have a mean cosine of −0.49. That is for the averaged couplings. With those that were calculated, a small turn lowers this order's energy markedly, so a canted state or another order may lie lower.", "In a classical Monte Carlo (UppASD) the cooled state orders at 2.1 K, against 6.7 K in mean field. That state isn't the collinear order that was calculated. Couplings from small turns may not hold so far from the calculated order, so they suggest only that turning some spins would lower it. In one direction the order has next to no stiffness, so the Monte Carlo's figure depends much on the shape of the sample that was simulated, and isn't given as a value. The Curie–Weiss temperature is −15 K for these classical spins.", "In our tests this response put near neighbours' couplings up to about 4 meV too far in favour of the order that it started from. With couplings as weak as these, that can decide whether the order is stable, and raise its temperature and its magnons' energies and speeds.", "The remaining notes are on the crystal's structure and ground state.", "The ground state's band edges weren't searched for again with spin–orbit coupling, so its gap with that may be too wide."]}, "run_times": {"this_property": ["r²SCAN single point (30 atoms, 24 k-points, spin-polarised, light settings): 29 s on 16 vCPUs (AMD EPYC).", "r²SCAN single point with exchange couplings (30 atoms, 30 k-points, spin-polarised): 4.6 min on 32 vCPUs (AMD EPYC).", "UppASD, classical Heisenberg Monte Carlo temperature scan with the model's ground state (2 spins and 36 couplings per cell, supercells of some thousands of spins): 28 s on 16 vCPUs (AMD EPYC).", "Together these used 2.7 vCPU-hours."]}}